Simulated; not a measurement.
{"formula": "Na2TlScBr6", "space_group": "R3", "property": "electric field gradients and quadrupole couplings", "method": {"name": "r²SCAN+rVV10", "program": "dft", "known_error": "In our tests on 74 crystals, 83 quadrupole couplings of various elements lay typically 10% from the measured ones, and within 25% four times in five, though small ones can be far off."}, "notes": ["The gradients are for atoms at rest. Vzz is the tensor's principal value of largest size. A coupling is the size of eQVzz/h, for the isotope's tabulated quadrupole moment Q (Stone, IAEA, INDC(NDS)-0833, 2021). A site's number counts its element's sites in the structure's order.", "Spin–orbit coupling is left out, which can move the gradients at and beside Tl. In our tests it moved some heavy elements' by next to nothing, and Bi's in Bi₂Se₃ by over half.", "We haven't compared a gradient at Tl with measurement, so the known error doesn't cover it.", "The remaining notes are on the crystal's structure and ground state.", "The gap of a halide in r²SCAN+rVV10 is typically 25 to 35% too narrow, by our tests."], "structure": {"cell": {"a": 7.299, "c": 20.051}, "sites": [["Na", "3a", 0, 0, 0], ["Na", "3a", 0, 0, 0.4801], ["Tl", "3a", 0, 0, 0.1896], ["Sc", "3a", 0, 0, 0.6703], ["Br", "9b", -0.0001, 0.3041, 0.7428], ["Br", "9b", 0.0465, 0.7386, 0.5878]], "relaxed_in": "r²SCAN+rVV10", "starting_structure": "a calculated one from the Alexandria database"}, "values": {"sites": {"Na1": {"Vzz_1e21_V_per_m2": 0.21, "asymmetry": 0.0, "isotope": "23Na", "quadrupole_coupling_size_MHz": 0.523, "highest_NQR_line_MHz": 0.261}, "Na2": {"Vzz_1e21_V_per_m2": -0.089, "asymmetry": 0.0, "isotope": "23Na", "quadrupole_coupling_size_MHz": 0.225, "highest_NQR_line_MHz": 0.112}, "Tl": {"Vzz_1e21_V_per_m2": 4.16, "asymmetry": 0.0}, "Sc": {"Vzz_1e21_V_per_m2": -0.17, "asymmetry": 0.0, "isotope": "45Sc", "quadrupole_coupling_size_MHz": 0.905, "highest_NQR_line_MHz": 0.194}, "Br1": {"Vzz_1e21_V_per_m2": 13.0, "asymmetry": 0.51, "Vzz_axis": "towards a neighbouring Sc", "isotope": "79Br", "quadrupole_coupling_size_MHz": 97.0, "highest_NQR_line_MHz": 50.6}, "Br2": {"Vzz_1e21_V_per_m2": 11.0, "asymmetry": 0.29, "Vzz_axis": "towards a neighbouring Sc", "isotope": "79Br", "quadrupole_coupling_size_MHz": 82.2, "highest_NQR_line_MHz": 41.7}}}, "ground_state": {"method": "r²SCAN+rVV10", "program": "dft", "energy_above_hull_meV_per_atom": 39, "magnetic_order": "none"}, "notes_on_the_results": {"notes": ["By Löwdin's projections, Br1's p orbital along the axis of Vzz holds 1.76 electrons, and the two across it 1.89 each on average; Br2's p orbital along the axis of Vzz holds 1.75 electrons, and the two across it 1.88 each on average. These counts move charge from anions to cations, so they compare only between sites with like neighbours, and to about 0.03 electron. In our tests an imbalance of under 0.2 electron followed the gradient poorly."]}, "run_times": {"this_property": ["r²SCAN+rVV10 single point with electric field gradients (10 atoms, 5×5×5 k-mesh): 39 s on 4 vCPUs (Intel Xeon).", "r²SCAN+rVV10 single point (10 atoms, 5×5×5 k-mesh): 50 s on 4 vCPUs (Intel Xeon).", "Together these used 5.9 vCPU-minutes."]}}